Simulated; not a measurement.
{"formula": "BOS", "space_group": "P1", "property": "band gap", "method": {"name": "HSE06, without phonons or spin–orbit coupling, but for the values that name the coupling", "program": "our DFT code", "known_error": "In our tests on 150 semiconductors to which it gave 1 to 4 eV, HSE06 missed the measured gap by 0.3 eV on average, and was up to about 1 eV too narrow in ionic ones."}, "notes": ["HSE06's band edges were sought on its k-mesh, at points where the ground state's bands lie at or near their edges, and where its own levels pointed to a narrower gap. So a place that symmetry doesn't fix is usually taken from those bands, and is only rough.", "Coordinates of k are in the reciprocal axes of the conventional cell."], "structure": {"cell": {"a": 4.812, "b": 4.706, "c": 5.121, "alpha": 68.97, "beta": 62.82, "gamma": 60.17}, "sites": [["B", "1a", 0, 0, 0], ["B", "1a", 0.4786, 0.0149, 0.0119], ["O", "1a", 0.2384, 0.8828, 0.1325], ["O", "1a", 0.7378, 0.8992, 0.1175], ["S", "1a", 0.0418, 0.3158, 0.6628], ["S", "1a", 0.4351, 0.3567, 0.6954]], "relaxed_in": "r²SCAN+rVV10", "starting_structure": "a calculated one from the Alexandria database"}, "values": {"band_gap_eV": 2.18, "gap_type": "indirect", "valence_top_at": "zone-boundary point k = (0, 0.5, 0.5)", "conduction_bottom_at": "zone-boundary point k = (0.5, 0, 0.5)", "least_direct_gap_eV": 3.29, "least_direct_gap_at": "near k = (0.51, 0.24, 0.22)", "band_gap_with_spin_orbit_eV": 2.18}, "ground_state": {"method": "r²SCAN+rVV10", "program": "our DFT code", "energy_above_hull_meV_per_atom": 86, "band_gap_eV": 1.37, "magnetic_order": "none"}, "repeats": [{"of": "relaxation and ground state", "report": ["VASP relaxed BOS again in r²SCAN+rVV10, from our DFT code's structure but with its own starting spins, with VASP's own PAW files and energies of the elements. Our DFT code's values are in brackets.", "It has space group P1, with a = 4.809 Å (4.812 Å), b = 4.718 Å (4.706 Å), c = 5.098 Å (5.121 Å), α = 68.99° (68.97°), β = 62.77° (62.82°), γ = 60.36° (60.17°), and no atom shifted by more than 0.007 Å within the cell.", "Formation energy: −1.498 eV per atom (−1.499).", "Volume: 14.68 Å³ per atom (14.70).", "Gap in HSE06: 2.22 eV (2.18).", "Gap in r²SCAN+rVV10: 1.40 eV (1.37).", "For the gap, VASP ran HSE06 on a coarse k-mesh. Its gap is corrected by the change in our DFT code's from that mesh to the ground state's, which is +0.03 eV."], "run_times": {"this_calculation": ["The learned potential PET-OMat, finite-difference Hessian to precondition DFT's relaxation, 3 runs (6 atoms): 9 to 10 s each on 4 vCPUs (AMD EPYC), summing to 29 s.", "Our DFT code, HSE06 single point with band energies (6 atoms, 3×3×3 k-mesh, bands at 3 k-points): 6 s on 16 vCPUs (AMD EPYC)."]}}, {"of": "a study of the band edges with spin–orbit coupling", "report": ["VASP calculated the crystal again in r²SCAN with spin–orbit coupling, self-consistently and with no atom moved. VASP's levels were taken at the k-points of our DFT code's edges. The bands without the coupling are our DFT code's, and so is the finding of which levels have opposed spins.", "Band gap with the coupling: 1.38 eV, indirect, from the zone-boundary point k = (0, 0.5, 0.5) to the zone-boundary point k = (0.5, 0, 0.5). Here k is in the reciprocal axes of the conventional cell.", "Without the coupling, neither edge is a threefold level that lies clear of the other bands, so no split-off energy is given.", "Spins at the valence edge: the band's two branches lie within 1 meV of each other. Near the zone-boundary point k = (0, 0.5, 0.5) they have no splitting that is linear in k, or one with a coefficient under 0.05 eV Å. The fit gives about 0.012, which is too small for this tool to resolve.", "Spins at the conduction edge: the band's two branches lie within 1 meV of each other. Near the zone-boundary point k = (0.5, 0, 0.5) they have no splitting that is linear in k, or one with a coefficient under 0.05 eV Å. The fit gives about 0.043, which is too small for this tool to resolve."]}], "notes_on_the_results": {"notes": ["Spin–orbit coupling doesn't change the gap in r²SCAN on this structure, and so is taken not to change HSE06's."]}, "run_times": {"this_property": ["Our DFT code, HSE06 single point with band energies (6 atoms, 180 k-points, bands at 4 k-points): 18 s on 16 vCPUs (AMD EPYC).", "Our DFT code, r²SCAN single point, 2 runs (6 atoms): 8 s (100 k-points) and 17 s (448 k-points) on 4 vCPUs (AMD EPYC).", "Our DFT code, r²SCAN single point with band energies, 3 runs (6 atoms, 100 k-points): from 9 s (bands at 30 k-points) to 20 s (bands at 374 k-points) on 4 vCPUs (AMD EPYC), summing to 42 s.", "Our DFT code, r²SCAN+SOC single point with band energies (6 atoms, 100 k-points, with a search for the band edges over many further k-points): 12 s on 16 vCPUs (AMD EPYC).", "Together these used 12 vCPU-minutes.", "Of these, the runs added for a study of the band edges with spin–orbit coupling (methods run: r²SCAN, r²SCAN+SOC) used 7.7 vCPU-minutes.", "A calculation may also rest on runs that weren't added for it."]}}